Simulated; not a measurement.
{"formula": "Ba2Pt6ZnAs", "space_group": "C2/m", "property": "orbital make-up of the electronic states", "method": {"name": "r²SCAN, with Löwdin's projections of the states", "program": "our DFT code", "known_error": "In our tests on 61 crystals, our DFT code and VASP agreed within 0.05 eV on a centre and 1 point on a share nine times in ten, but another choice of orbitals often changes a share by 10 to 60% of itself, and typically moves a centre by 0.1 eV, or by 0.3 for an early metal's d and 0.7 for a metal's p."}, "notes": ["Our DFT code projects the states on free atoms' orbitals, made orthogonal by Löwdin's method, and our own script averages over energy, so counts and shares are approximate.", "A shell's centre is the mean energy of the middle 80% of its filled states, over all its element's atoms, and its marks are the means around their 10% and 90% points. Its count includes its share of the bonds, so a formally empty shell has one too.", "In our tests against measurement (in arXiv:1505.05245 and arXiv:2007.11150), r²SCAN put the d states of Zn and Cd 1.6 to 3.2 eV too high.", "Energies are from the Fermi level, and states are counted down to −12 eV, or −17 for Ba 5p, Zn 3d, As 4s and As 4p. A shell may have gaps between its marks, so its centre is a mean and needn't be a level. Weight in a distant band can pull a mark far out, and the centre too.", "Densities of states are of both spins, and are converged to about 5%, except beside narrow peaks and in dips. Those at the Fermi level are averaged over about 0.1 eV, so beside a steep edge they take in its tail.", "The rest of the states lies in shells that aren't named, such as most elements' outer s, or in no orbital, as between the atoms. Most metals' empty p shells aren't projected on, so their neighbours' counts and shares take in part of that weight.", "The empty d shell of Ba is projected on for the shares, and not for the counts.", "The d shell of Ba is wide enough to take in part of the neighbours' states, so its weight at the Fermi level can be too high.", "These states are calculated without spin–orbit coupling, which would split Ba 5p and Pt 5d."], "structure": {"cell": {"a": 12.292, "b": 5.654, "c": 8.241, "beta": 130.03}, "sites": [["Ba", "4i", 0.2632, 0, 0.8198], ["Pt", "4i", 0.2467, 0, 0.3715], ["Pt", "8j", 0.0318, 0.239, 0.296], ["Zn", "2a", 0, 0, 0], ["As", "2d", 0, 0.5, 0.5]], "relaxed_in": "r²SCAN", "starting_structure": "a calculated one from the Alexandria database"}, "values": {"filled_shells": {"Ba 5p": {"electrons_per_atom": 6.0, "centre_eV": -13.2, "lower_mark_eV": -13.4, "upper_mark_eV": -12.6}, "Pt 5d": {"electrons_per_atom": 9.2, "centre_eV": -2.95, "lower_mark_eV": -5.1, "upper_mark_eV": -1.2}, "Zn 3d": {"electrons_per_atom": 10.0, "centre_eV": -7.14, "lower_mark_eV": -7.6, "upper_mark_eV": -6.4}, "As 4s": {"electrons_per_atom": 1.6, "centre_eV": -12.39, "lower_mark_eV": -13.5, "upper_mark_eV": -5.9}, "As 4p": {"electrons_per_atom": 3.7, "centre_eV": -4.77, "lower_mark_eV": -7.6, "upper_mark_eV": -1.2}}, "states_at_the_fermi_level_per_eV_per_atom": 0.36, "mean_states_per_eV_per_atom_in_ranges_from_the_fermi_level": {"−1.5 to 0 eV": 0.72, "−0.3 to 0 eV": 0.27, "0 to 0.3 eV": 0.33, "0 to 1.5 eV": 0.36}, "shares_at_the_fermi_level_percent": {"Pt 5d": 49, "As 4p": 10, "Ba 5d": 8, "As 4s": 1, "Zn 3d": 1, "the rest": 31}, "states_at_the_fermi_level_per_eV_per_atom_of_its_element": {"Ba 5d": 0.15, "Pt 5d": 0.3, "Zn 3d": 0.02, "As 4s": 0.048, "As 4p": 0.38}}, "ground_state": {"method": "r²SCAN", "program": "our DFT code", "energy_above_hull_meV_per_atom": 84, "magnetic_order": "none"}, "notes_on_the_results": {"notes": ["Within 1.5 eV of the Fermi level the density of states, per eV and atom and averaged over about 0.1 eV, is highest (1.51) at −1.40 eV. Within 1.5 eV of the Fermi level it is lowest (0.21) at −0.25 eV."]}, "run_times": {"this_property": ["Our DFT code, r²SCAN single point with density of states, 2 runs (10 atoms, 8×8×8 k-mesh, 14×14×14 k-mesh for the density of states): 85 to 96 s each on 16 vCPUs (AMD EPYC).", "Of these, the runs added for the analysis of the shells (methods run: r²SCAN) used 23 vCPU-minutes.", "Of these, the runs added for the analysis of the Fermi level (methods run: r²SCAN) used 26 vCPU-minutes.", "A calculation may also rest on runs that weren't added for it."]}}